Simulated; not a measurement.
{"formula": "Pb3Ge5Br16", "space_group": "Cm", "property": "electric field gradients and quadrupole couplings", "method": {"name": "r²SCAN+rVV10", "program": "dft", "known_error": "In our tests on 74 crystals, 83 quadrupole couplings of various elements lay typically 10% from the measured ones, and within 25% four times in five, though small ones can be far off."}, "notes": ["The gradients are for atoms at rest. Vzz is the tensor's principal value of largest size. A coupling is the size of eQVzz/h, for the isotope's tabulated quadrupole moment Q (Stone, IAEA, INDC(NDS)-0833, 2021). A site's number counts its element's sites in the structure's order.", "Spin–orbit coupling is left out, which can move the gradients at and beside Pb. In our tests it moved some heavy elements' by next to nothing, and Bi's in Bi₂Se₃ by over half.", "We haven't compared a gradient at Pb1 and Pb2 with measurement, so the known error doesn't cover it.", "The remaining notes are on the crystal's structure and ground state.", "Without spin–orbit coupling, the gap in r²SCAN+rVV10 of a halide of Tl or Pb is typically about 10% too narrow.", "With spin–orbit coupling a gap in r²SCAN+rVV10 is usually too narrow, so it needn't be nearer the real one than the gap without."], "caution": "Some of these results are doubtful; see the notes after them.", "values": {"sites": {"Pb1": {"Vzz_1e21_V_per_m2": -8.06, "asymmetry": 0.44}, "Pb2": {"Vzz_1e21_V_per_m2": 5.13, "asymmetry": 0.07}, "Ge1": {"Vzz_1e21_V_per_m2": -2.51, "asymmetry": 0.3, "isotope": "73Ge", "quadrupole_coupling_size_MHz": 11.9, "highest_NQR_line_MHz": 1.97}, "Ge2": {"Vzz_1e21_V_per_m2": 2.1, "asymmetry": 0.86, "isotope": "73Ge", "quadrupole_coupling_size_MHz": 9.97, "highest_NQR_line_MHz": 1.56}, "Ge3": {"Vzz_1e21_V_per_m2": -2.52, "asymmetry": 0.17, "isotope": "73Ge", "quadrupole_coupling_size_MHz": 12.0, "highest_NQR_line_MHz": 1.99}, "Ge4": {"Vzz_1e21_V_per_m2": -3.35, "asymmetry": 0.46, "isotope": "73Ge", "quadrupole_coupling_size_MHz": 15.9, "highest_NQR_line_MHz": 2.6}, "Br1": {"Vzz_1e21_V_per_m2": -14.6, "asymmetry": 0.59, "Vzz_axis": "at 85° to its shortest bond (to Pb)", "isotope": "79Br", "quadrupole_coupling_size_MHz": 109, "highest_NQR_line_MHz": 57.4}, "Br2": {"Vzz_1e21_V_per_m2": -10.7, "asymmetry": 0.01, "Vzz_axis": "at 87° to its shortest bond (to Ge)", "isotope": "79Br", "quadrupole_coupling_size_MHz": 79.6, "highest_NQR_line_MHz": 39.8}, "Br3": {"Vzz_1e21_V_per_m2": 15.6, "asymmetry": 0.45, "Vzz_axis": "towards a neighbouring Ge", "isotope": "79Br", "quadrupole_coupling_size_MHz": 116, "highest_NQR_line_MHz": 60.1}, "Br4": {"Vzz_1e21_V_per_m2": -23.4, "asymmetry": 0.06, "Vzz_axis": "at 85° to its shortest bond (to Ge)", "isotope": "79Br", "quadrupole_coupling_size_MHz": 175, "highest_NQR_line_MHz": 87.5}, "Br5": {"Vzz_1e21_V_per_m2": -8.84, "asymmetry": 0.23, "Vzz_axis": "towards a neighbouring Ge", "isotope": "79Br", "quadrupole_coupling_size_MHz": 66.0, "highest_NQR_line_MHz": 33.3}, "Br6": {"Vzz_1e21_V_per_m2": 16.3, "asymmetry": 0.43, "Vzz_axis": "towards a neighbouring Ge", "isotope": "79Br", "quadrupole_coupling_size_MHz": 122, "highest_NQR_line_MHz": 62.8}, "Br7": {"Vzz_1e21_V_per_m2": 15.6, "asymmetry": 0.07, "Vzz_axis": "towards a neighbouring Ge", "isotope": "79Br", "quadrupole_coupling_size_MHz": 116, "highest_NQR_line_MHz": 58.2}, "Br8": {"Vzz_1e21_V_per_m2": -4.58, "asymmetry": 0.32, "Vzz_axis": "at 80° to its shortest bond (to Pb)", "isotope": "79Br", "quadrupole_coupling_size_MHz": 34.2, "highest_NQR_line_MHz": 17.4}, "Br9": {"Vzz_1e21_V_per_m2": 26.9, "asymmetry": 0.47, "Vzz_axis": "towards a neighbouring Ge", "isotope": "79Br", "quadrupole_coupling_size_MHz": 201, "highest_NQR_line_MHz": 104}, "Br10": {"Vzz_1e21_V_per_m2": 27.1, "asymmetry": 0.58, "Vzz_axis": "towards a neighbouring Ge", "isotope": "79Br", "quadrupole_coupling_size_MHz": 202, "highest_NQR_line_MHz": 107}, "Br11": {"Vzz_1e21_V_per_m2": 17.6, "asymmetry": 0.55, "Vzz_axis": "towards a neighbouring Ge", "isotope": "79Br", "quadrupole_coupling_size_MHz": 132, "highest_NQR_line_MHz": 68.9}, "Br12": {"Vzz_1e21_V_per_m2": 18.2, "asymmetry": 0.44, "Vzz_axis": "towards a neighbouring Ge", "isotope": "79Br", "quadrupole_coupling_size_MHz": 136, "highest_NQR_line_MHz": 70.2}}}, "structure": {"cell": {"a": 14.688, "b": 8.238, "c": 13.041, "beta": 89.84}, "sites": [["Pb", "2a", 0, 0, 0], ["Pb", "4b", 0.076, 0.2478, 0.4903], ["Ge", "2a", 0.3329, 0, 0.5199], ["Ge", "2a", 0.5154, 0, 0.7679], ["Ge", "2a", 0.81, 0, 0.26], ["Ge", "4b", 0.2624, 0.2392, 0.003], ["Br", "2a", 0.0061, 0, 0.3498], ["Br", "2a", 0.1853, 0, 0.1236], ["Br", "2a", 0.1812, 0, 0.6299], ["Br", "2a", 0.3276, 0, 0.8826], ["Br", "2a", 0.493, 0, 0.3636], ["Br", "2a", 0.6559, 0, 0.6426], ["Br", "2a", 0.6749, 0, 0.1333], ["Br", "2a", 0.8363, 0, 0.8749], ["Br", "4b", 0.0877, 0.26, 0.8675], ["Br", "4b", 0.2492, 0.2615, 0.3702], ["Br", "4b", 0.4042, 0.237, 0.12], ["Br", "4b", 0.4042, 0.2349, 0.6257]], "relaxed_in": "r²SCAN+rVV10", "starting_structure": "a calculated one from the Alexandria database"}, "ground_state": {"method": "r²SCAN+rVV10", "program": "dft", "energy_above_hull_meV_per_atom": 38, "magnetic_order": "none"}, "notes_on_the_results": {"notes": ["By Löwdin's projections, Br10's p orbital along the axis of Vzz holds 1.58 electrons, and the two across it 1.87 each on average; Br4's p orbital along the axis of Vzz holds 1.92 electrons, and the two across it 1.67 each on average; Br9's p orbital along the axis of Vzz holds 1.58 electrons, and the two across it 1.87 each on average. These counts move charge from anions to cations, so they compare only between sites with like neighbours, and to about 0.03 electron. In our tests such counts followed large changes of a gradient, but not always those of about 10%.", "Where the asymmetry is near 1, Vzz's sign and axis say little."]}, "run_times": {"this_property": ["r²SCAN+rVV10 single point with electric field gradients (24 atoms, 64 k-points): 30 s on 16 vCPUs (Intel Xeon).", "r²SCAN+rVV10 single point (24 atoms, 64 k-points): 59 s on 16 vCPUs (Intel Xeon).", "Together these used 24 vCPU-minutes."]}}